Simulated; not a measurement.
{"formula": "La2Si2O7", "space_group": "P2_1/c", "property": "surface energy and band edges", "of": {"face": "(0 0 1)", "termination": "2 O, with La at 0.15 Å and SiO at 0.89 Å beneath it as cut"}, "method": {"name": "r²SCAN on a slab, with HSE06 for the band edges that are marked so", "program": "dft", "known_error": "In our tests on ten faces, ionisation energies were on average 0.4 eV off in HSE06 and 0.8 in r²SCAN, and up to 1.1 and 1.7 too low (MgO), and seven faces' affinities 0.3 and 0.4 eV off on average, and up to 0.9 and 1.2; the surface energy is untested."}, "notes": ["The band edges are the crystal's own, and leave out the face's states in the gap.", "The cut parts a slightly buckled plane of atoms, and a face that ends in the whole plane can have very different values.", "The cut breaks 25.1 La–O (2.44 to 2.80 Å) bonds per nm², for the two new faces together.", "The slab is bare and stoichiometric. A learned potential (PET-OMat) chose its cut and starting positions, from which r²SCAN relaxed it, with its middle held. A reconstruction may have been missed.", "The remaining notes are on the crystal's structure and ground state.", "The gap in r²SCAN is typically 20 to 30% too narrow, by our tests."], "caution": "The crystal's structure or ground state is in some doubt; see the notes after the results.", "structure": {"cell": {"a": 5.444, "b": 8.794, "c": 14.23, "beta": 112.09}, "sites": [["La", "4e", 0.0201, 0.189, 0.2673], ["La", "4e", 0.346, 0.1097, 0.5891], ["Si", "4e", 0.2945, 0.7431, 0.028], ["Si", "4e", 0.4113, 0.5094, 0.6795], ["O", "4e", 0.0754, 0.6529, 0.0598], ["O", "4e", 0.2277, 0.7339, 0.9077], ["O", "4e", 0.2462, 0.5856, 0.7417], ["O", "4e", 0.2738, 0.035, 0.7538], ["O", "4e", 0.3345, 0.1683, 0.1734], ["O", "4e", 0.3315, 0.5821, 0.5668], ["O", "4e", 0.4294, 0.1445, 0.4208]], "relaxed_in": "r²SCAN", "starting_structure": "a calculated one from the Materials Project", "slab": {"atoms": 88, "thickness_A": 26.4, "surface_cell": {"a": 5.44, "b": 8.79, "gamma": 90.0}}}, "values": {"surface_energy_J_per_m2": 1.41, "ionisation_energy_eV": 7.08, "electron_affinity_eV": 1.53, "ionisation_energy_hse06_eV": 7.87, "electron_affinity_hse06_eV": 0.93, "gap_at_face_eV": 4.14, "filled_surface_states_above_valence_top_eV": 0.65, "empty_surface_states_below_conduction_bottom_eV": 0.76, "tensile_surface_stress_averaged_over_directions_N_per_m": -0.2, "outer_atoms_move_out_from_slab_middle_A": {"O": {"least": 0.1, "greatest": 0.27}}}, "ground_state": {"method": "r²SCAN", "program": "dft", "energy_above_hull_meV_per_atom": 5, "magnetic_order": "none"}, "notes_on_the_results": {"notes": ["The remaining notes are on the crystal's structure and ground state.", "The crystal lies 5 meV per atom above another structure of this formula, in space group P4_1."]}, "run_times": {"this_property": ["The learned potential PET-OMat, first guess at the structure, which DFT may not use (44 atoms): 10 s on 4 vCPUs (Intel Xeon).", "The learned potential PET-OMat, screening and relaxations of candidate slabs, 5 runs: from 9 s (at most 128 atoms) to 22 min (at most 200 atoms, 11 faces) on 16 vCPUs (AMD EPYC), summing to 45 min.", "r²SCAN relaxation in a fixed cell, 5 runs (cell with vacuum): from 23 s (44 atoms, 6 k-points, 10 steps) to 3.6 min (132 atoms, 4 k-points, 10 steps) on 16 vCPUs (AMD EPYC), summing to 8.9 min.", "r²SCAN single point, 6 runs (cell with vacuum): from 14 s (44 atoms, 12 k-points) to 92 s (176 atoms, 6 k-points) on 16 vCPUs (AMD EPYC), summing to 4.8 min.", "r²SCAN single point, 4 runs (44 atoms): from 21 s (30 k-points) to 33 s (24 k-points) on 4 vCPUs, summing to 1.7 min.", "r²SCAN single point with band energies, 3 runs: from 8 s (44 atoms, 18 k-points, bands at 1 k-point) to 3.4 min (176 atoms, 6 k-points, bands at 14 k-points, cell with vacuum) on 16 vCPUs (AMD EPYC), summing to 5.1 min.", "HSE06 single point with band energies (44 atoms, 18 k-points, bands at 2 k-points): 46 s on 32 vCPUs (AMD EPYC).", "HSE06 single point (132 atoms, 2 k-points, cell with vacuum): 2.8 h on 32 vCPUs (Intel Xeon).", "HSE06 single point (44 atoms, 6 k-points, cell with vacuum): 16 min on 16 vCPUs (AMD EPYC).", "Together these used 111 vCPU-hours.", "These runs were for 3 cuts of its faces together."]}}